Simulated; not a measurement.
{"formula": "Ba2CuUO6", "space_group": "I4/mmm", "property": "electric field gradients and quadrupole couplings", "method": {"name": "r²SCAN+U (U = 3 eV on Cu)", "program": "dft", "known_error": "In our tests on 74 crystals, none a known magnet or with a U, 83 quadrupole couplings lay typically 10% from the measured ones, but small ones can be far off, and in four salts with nearly degenerate d orbitals Fe's Mössbauer splittings were mostly 1.6 to 3 times too large."}, "notes": ["The gradients are for atoms at rest. Vzz is the tensor's principal value of largest size. A coupling is the size of eQVzz/h, for the isotope's tabulated quadrupole moment Q (Stone, IAEA, INDC(NDS)-0833, 2021). A site's number counts its element's sites in the structure's order.", "Spin–orbit coupling is left out, which can move the gradients at and beside U. In our tests it moved some heavy elements' by next to nothing, and Bi's in Bi₂Se₃ by over half.", "The gradients are those of the magnetic state, whose order, uneven filling of the orbitals or slight distortion can give a site a gradient or an asymmetry that the structure's symmetry forbids. Where it makes a site's atoms differ, the largest is given. An NQR line leaves out the hyperfine field of that order, which would split it.", "The remaining notes are on the crystal's structure and ground state.", "In our tests on ten oxides and oxychlorides of divalent Cu, the gap in r²SCAN with a U missed measured ones by 0.4 eV on average, and was from 1.0 too narrow to 0.4 too wide.", "With spin–orbit coupling a gap in r²SCAN+U is usually too narrow, so it needn't be nearer the real one than the gap without.", "r²SCAN+U can choose the wrong magnetic order, or give one to a crystal that really has none."], "caution": "The crystal's structure or ground state is in some doubt; see the notes after the results.", "structure": {"cell": {"a": 5.784, "c": 8.894}, "sites": [["Ba", "4d", 0, 0.5, 0.25], ["Cu", "2a", 0, 0, 0], ["U", "2b", 0, 0, 0.5], ["O", "4e", 0, 0, 0.2724], ["O", "8h", 0.2431, 0.2431, 0]], "relaxed_in": "r²SCAN+U (U = 3 eV on Cu)", "starting_structure": "a calculated one from the Materials Project"}, "values": {"sites": {"Ba": {"Vzz_1e21_V_per_m2": -0.173, "asymmetry": 0.0, "isotope": "137Ba", "quadrupole_coupling_size_MHz": 0.986, "highest_NQR_line_MHz": 0.493}, "Cu": {"Vzz_1e21_V_per_m2": -16.8, "asymmetry": 0.0, "Vzz_axis": "along c", "isotope": "63Cu", "quadrupole_coupling_size_MHz": 89.4, "highest_NQR_line_MHz": 44.7}, "U": {"Vzz_1e21_V_per_m2": null}, "O1": {"Vzz_1e21_V_per_m2": 0.98, "asymmetry": 0.0, "isotope": "17O", "quadrupole_coupling_size_MHz": 0.607, "highest_NQR_line_MHz": 0.182}, "O2": {"Vzz_1e21_V_per_m2": 4.03, "asymmetry": 0.21, "isotope": "17O", "quadrupole_coupling_size_MHz": 2.5, "highest_NQR_line_MHz": 0.743}}}, "ground_state": {"method": "r²SCAN+U", "program": "dft", "energy_above_hull_meV_per_atom": 16, "magnetic_order": "antiferromagnetic"}, "notes_on_the_results": {"notes": ["In 10²¹ V/m², Vzz comes out as +6.41 (asymmetry 0.00) at U. That isn't given as a value, since the f shell may be partly filled, and this calculation can't be relied on for which of its orbitals are filled.", "By Löwdin's projections, Cu's d orbitals hold 9.27 electrons, and dxy + dx²−y² − (dxz + dyz)/2 − dz² is −0.64, with z along the axis of Vzz. These counts move charge from anions to cations, so they compare only between sites with like neighbours, and to about 0.03 electron. A positive imbalance makes Vzz more positive, but uneven p orbitals, which aren't counted, often outweigh it.", "The remaining notes are on the crystal's structure and ground state.", "The electrons with a U may settle in several states, and this is the lowest that a search found in this cell."]}, "run_times": {"this_property": ["r²SCAN+U single point with electric field gradients (20 atoms, 216 k-points, spin-polarised): 38 s on 16 vCPUs (AMD EPYC).", "r²SCAN+U single point (20 atoms, 216 k-points, spin-polarised): 41 s on 16 vCPUs (AMD EPYC).", "Together these used 21 vCPU-minutes."]}}